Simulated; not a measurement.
{"formula": "K3Tb2ErO6", "space_group": "C2/m", "property": "Bader charges", "method": {"name": "r²SCAN, with Bader's analysis of the density", "program": "our DFT code", "known_error": "In our tests on ten compounds of lanthanides with 4f in the core, our DFT code's charge on the lanthanide was 0.03 to 0.08 e higher than VASP's, and no other element's differed by more."}, "notes": ["A Bader charge is not an oxidation state: in a salt it's usually smaller, and in an alloy it also counts how the atoms share the space.", "Our own script averages the atoms' charges, and gives any maximum of the density on a bond between two like atoms of a non-metal or metalloid to those atoms.", "The remaining notes are on the crystal's structure and ground state.", "Tb and Er are calculated as trivalent, with their 4f electrons held in the core, so those moments and levels are left out. Their PAW files are pslibrary's, regenerated with an added f projector that was set by agreement with VASP.", "Tb's filled 4f level can really lie above the anions' bands, and narrow the gap greatly.", "The gap in r²SCAN is usually too narrow, unless a real 4f level lies inside it."], "structure": {"cell": {"a": 5.984, "b": 10.364, "c": 6.508, "beta": 107.84}, "sites": [["K", "2a", 0, 0, 0], ["K", "4g", 0, 0.3339, 0], ["Tb", "4h", 0, 0.1667, 0.5], ["Er", "2d", 0, 0.5, 0.5], ["O", "4i", 0.2332, 0, 0.6862], ["O", "8j", 0.2265, 0.3356, 0.6864]], "relaxed_in": "r²SCAN", "starting_structure": "a calculated one from the Alexandria database"}, "values": {"mean_charges_e": {"K": 0.81, "Tb": 2.11, "Er": 2.12, "O": -1.46}, "mean_basin_volumes_Å3": {"K": 18.5, "Tb": 14.2, "Er": 13.0, "O": 15.8}}, "ground_state": {"method": "r²SCAN", "program": "our DFT code", "energy_above_hull_meV_per_atom": 1, "magnetic_order_without_4f_moments": "none"}, "run_times": {"this_property": ["Our DFT code, r²SCAN single point with Bader charges (12 atoms, 200 k-points): 25 s on 4 vCPUs (Intel Xeon)."]}}